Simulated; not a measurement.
{"formula": "ZnMnGa4Se8", "space_group": "C2", "property": "electric field gradients and quadrupole couplings", "method": {"name": "r²SCAN+rVV10", "program": "dft", "known_error": "In our tests on 74 crystals, none a known magnet or with a U, 83 quadrupole couplings lay typically 10% from the measured ones, but small ones can be far off, and in four salts with nearly degenerate d orbitals Fe's Mössbauer splittings were mostly 1.6 to 3 times too large."}, "notes": ["The gradients are for atoms at rest. Vzz is the tensor's principal value of largest size. A coupling is the size of eQVzz/h, for the isotope's tabulated quadrupole moment Q (Stone, IAEA, INDC(NDS)-0833, 2021). A site's number counts its element's sites in the structure's order.", "The gradients are those of the magnetic state, whose order, uneven filling of the orbitals or slight distortion can give a site a gradient or an asymmetry that the structure's symmetry forbids. Where it makes a site's atoms differ, the largest is given. An NQR line leaves out the hyperfine field of that order, which would split it.", "The remaining notes are on the crystal's structure and ground state.", "Without a U, the gap in r²SCAN+rVV10 of a compound with moments on an open d shell can be several times too narrow.", "r²SCAN+rVV10 can choose the wrong magnetic order, or give one to a crystal that really has none."], "values": {"sites": {"Zn": {"Vzz_1e21_V_per_m2": 0.75, "asymmetry": 0.26, "isotope": "67Zn", "quadrupole_coupling_size_MHz": 2.21, "highest_NQR_line_MHz": 0.655}, "Mn": {"Vzz_1e21_V_per_m2": 0.54, "asymmetry": 0.54, "isotope": "55Mn", "quadrupole_coupling_size_MHz": 4.27, "highest_NQR_line_MHz": 1.22}, "Ga1": {"Vzz_1e21_V_per_m2": -0.43, "asymmetry": 0.4, "Vzz_axis": "along b", "isotope": "69Ga", "quadrupole_coupling_size_MHz": 1.78, "highest_NQR_line_MHz": 0.914}, "Ga2": {"Vzz_1e21_V_per_m2": -0.39, "asymmetry": 0.41, "Vzz_axis": "along b", "isotope": "69Ga", "quadrupole_coupling_size_MHz": 1.62, "highest_NQR_line_MHz": 0.833}, "Ga3": {"Vzz_1e21_V_per_m2": 0.58, "asymmetry": 0.05, "isotope": "69Ga", "quadrupole_coupling_size_MHz": 2.38, "highest_NQR_line_MHz": 1.19}, "Se1": {"Vzz_1e21_V_per_m2": -19.9, "asymmetry": 0.55}, "Se2": {"Vzz_1e21_V_per_m2": -20.0, "asymmetry": 0.7}, "Se3": {"Vzz_1e21_V_per_m2": -20.3, "asymmetry": 0.73}, "Se4": {"Vzz_1e21_V_per_m2": -19.6, "asymmetry": 0.51}}}, "structure": {"cell": {"a": 7.892, "b": 10.853, "c": 7.894, "beta": 90.03}, "sites": [["Zn", "2a", 0, 0, 0], ["Mn", "2b", 0, 0.4986, 0.5], ["Ga", "2a", 0, 0.4984, 0], ["Ga", "2b", 0, 0.0002, 0.5], ["Ga", "4c", 0.2497, 0.2494, 0.7533], ["Se", "4c", 0.0103, 0.8673, 0.7467], ["Se", "4c", 0.0125, 0.3633, 0.2413], ["Se", "4c", 0.2425, 0.1354, 0.4904], ["Se", "4c", 0.2455, 0.6313, 0.9871]], "relaxed_in": "r²SCAN+rVV10", "starting_structure": "a calculated one from the Alexandria database"}, "ground_state": {"method": "r²SCAN+rVV10", "program": "dft", "energy_above_hull_meV_per_atom": 1, "magnetic_order": "antiferromagnetic"}, "notes_on_the_results": {"notes": ["By Löwdin's projections, Ga1's p orbital along the axis of Vzz holds 0.57 electrons, and the two across it 0.59 each on average; Ga2's p orbital along the axis of Vzz holds 0.57 electrons, and the two across it 0.59 each on average; Ga3's p orbital along the axis of Vzz holds 0.59 electrons, and the two across it 0.58 each on average. These counts move charge from anions to cations, so they compare only between sites with like neighbours, and to about 0.03 electron. In our tests an imbalance of under 0.2 electron followed the gradient poorly."]}, "run_times": {"this_property": ["r²SCAN+rVV10 single point with electric field gradients (28 atoms, 64 k-points, spin-polarised): 2.1 min on 16 vCPUs (AMD EPYC).", "r²SCAN+rVV10 single point (28 atoms, 64 k-points, spin-polarised): 3.0 min on 16 vCPUs (AMD EPYC).", "Together these used 81 vCPU-minutes."]}}